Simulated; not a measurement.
{"formula": "LiSrAuS2", "space_group": "P2/c", "property": "Mössbauer parameters", "of": {"nucleus": "197Au"}, "method": {"name": "r²SCAN", "program": "dft", "known_error": "Those of linear gold(I) were 11 to 38% too small, and those of square-planar gold(III) up to 1.9 mm/s off, most of all where the measured one is near zero."}, "notes": ["Spin–orbit coupling is left out, which can move the gradients at and beside Au. In our tests it moved some heavy elements' by next to nothing, and Bi's in Bi₂Se₃ by over half.", "The line was fitted to shifts from −1.47 to +2.45 mm/s, so one outside that range may be further off.", "The remaining notes are on the crystal's structure and ground state.", "The gap in r²SCAN is typically 20 to 30% too narrow, by our tests.", "With spin–orbit coupling a gap in r²SCAN is usually too narrow, so it needn't be nearer the real one than the gap without."], "structure": {"cell": {"a": 6.872, "b": 4.669, "c": 7.35, "beta": 105.21}, "sites": [["Li", "2e", 0, 0.4818, 0.25], ["Sr", "2f", 0.5, 0.8052, 0.25], ["Au", "2a", 0, 0, 0], ["S", "4g", 0.2665, 0.3105, 0.0301]], "relaxed_in": "r²SCAN", "starting_structure": "a calculated one from the Alexandria database"}, "values": {"sites": {"Au": {"isomer_shift_mm_per_s": null, "quadrupole_splitting_mm_per_s": -6.05, "Vzz_1e21_V_per_m2": -57.0, "asymmetry": 0.04, "Vzz_axis": "towards a neighbouring S"}}}, "ground_state": {"method": "r²SCAN", "program": "dft", "energy_above_hull_meV_per_atom": 37, "magnetic_order": "none"}, "notes_on_the_results": {"notes": ["The parameters are for atoms at rest. Velocities are for the γ ray of 77.3 keV. The splitting has the sign of eQVzz, for the ground level's tabulated quadrupole moment Q of +547 mb (Stone, IAEA, INDC(NDS)-0833, 2021).", "At Au the isomer shift comes out as +3.17 mm/s.", "By Löwdin's projections in the DFT code, Au's d orbitals hold 9.67 electrons, and dxy + dx²−y² − (dxz + dyz)/2 − dz² is +0.25, with z along the axis of Vzz. These counts move charge from anions to cations, so they compare only between sites with like neighbours, and to about 0.03 electron. A positive imbalance makes Vzz more positive, but uneven p orbitals, which aren't counted, often outweigh it.", "The isomer shift is against a source in Pt, from the density at the nucleus by a straight line that is fitted to the measured shifts of 12 sites. It misses those by nearly a fifth of their range, so the shift isn't given as a value."]}, "run_times": {"this_property": ["r²SCAN single point with electric field gradients (10 atoms, 168 k-points): 43 s on 4 vCPUs (Intel Xeon).", "r²SCAN single point (10 atoms, 168 k-points): 32 s on 4 vCPUs (Intel Xeon).", "Together these used 5.0 vCPU-minutes."]}}